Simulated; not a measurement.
{"formula": "Y2W2O7", "space_group": "C2/m", "property": "a calculation that gave no result", "of": {"calculation": "the dielectric response"}, "method": {"name": "the dielectric response, for the crystal as relaxed in r²SCAN+U (U = 3 eV on W)", "program": "dft"}, "notes": ["Perturbation theory here doesn't take r²SCAN+U with spin. So this calculation moves atoms for the vibrations and the Born charges, and takes the electronic permittivity from HSE06, or failing that from PBEsol. It also repeats the whole in PBEsol, for comparison.", "The remaining notes are on the crystal's structure and ground state.", "The gap in r²SCAN+U may be too narrow, but a U on Mo or W can also open a gap in a crystal that is really a metal.", "The magnetic orders were compared without spin–orbit coupling, which is strong on W, and can change which is lowest.", "r²SCAN+U can choose the wrong magnetic order, or give one to a crystal that really has none."], "caution": "The crystal's structure or ground state is in some doubt; see the notes after the results.", "structure": {"cell": {"a": 12.416, "b": 7.274, "c": 7.307, "beta": 123.97}, "sites": [["Y", "2a", 0, 0, 0], ["Y", "2c", 0, 0, 0.5], ["Y", "4e", 0.25, 0.25, 0], ["W", "2b", 0, 0.5, 0], ["W", "2d", 0, 0.5, 0.5], ["W", "4f", 0.25, 0.25, 0.5], ["O", "4i", 0.1243, 0, 0.8749], ["O", "4i", 0.1628, 0, 0.3929], ["O", "4i", 0.4094, 0, 0.1522], ["O", "8j", 0.1199, 0.2929, 0.1621], ["O", "8j", 0.1309, 0.2753, 0.6039]], "relaxed_in": "r²SCAN+U (U = 3 eV on W)", "starting_structure": "a calculated one from the Alexandria database"}, "ground_state": {"method": "r²SCAN+U", "program": "dft", "energy_above_hull_meV_per_atom": 52, "magnetic_order": "antiferromagnetic", "kind_of_order_is_decided_in_this_method": false}, "notes_on_the_results": {"notes": ["It was stopped before it finished.", "The remaining notes are on the crystal's structure and ground state.", "Another structure of this formula, one from the Materials Project in space group I4_1/a, lies 5 meV per atom below the crystal.", "The lowest calculated mixture of competing phases rests on the fitted energy of W, with which that metal's compounds are usually off by 0.1 eV for each of its atoms, and seldom by over 0.3. Alloys and other metal-rich compounds of W are left out in r²SCAN+U, and one of them might lower the mixture.", "The magnetic order is undecided, since the lowest states are too close to rank with confidence.", "In its magnetic order, a distortion shifts atoms by up to 0.05 Å, which is averaged out in the structure that is given.", "The ground state's band edges weren't searched for again with spin–orbit coupling, so its gap with that may be too wide."]}, "run_times": {"this_calculation": ["r²SCAN+U finite-difference Γ-point phonons with their ground state, unfinished (44 atoms, 48 k-points, spin-polarised): 5.1 h on 16 vCPUs (AMD EPYC)."]}}